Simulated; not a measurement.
{"step": "(MeCp)* + O* → cyclo[C(CH2)CHCHCHCH]* + OH*", "abbreviations": {"MeCp": "methylcyclopentadienyl, C6H7"}, "face": "Rh(211)", "about": "Part of a network of reactions for the thermal atomic layer deposition of Rh on itself. The slab was cut from the crystal at rev-vdW-DF2's lattice (a = 3.811 Å), and is 8.4 Å thick, with its lowest 50% of atoms held. It has (111) terraces three atoms wide, between (100) steps. In rev-vdW-DF2's tests of this slab with Cl, CO and an adatom, a finer k-mesh than the energies' moved an energy of adsorption by up to 0.02 eV (1.3%), a wider cell (where the site was the same) by 0.006 eV (0.4%), and more held layers by 0.03 eV (1.7%), where the percentages are of those energies' mean size. The clean slab has no moment in rev-vdW-DF2, but r²SCAN+rVV10 has a magnetic state that is 2 meV an atom lower, which isn't used.", "method": "Plane-wave PAW DFT in our DFT code. rev-vdW-DF2 made the structures and vibrations, from starts that learned potentials proposed, and r²SCAN+rVV10, optB88-vdW and RPBE are single points on those structures. optB88-vdW is close kin to rev-vdW-DF2, so their agreement shows little, and RPBE has no dispersion, so it binds large fragments too weakly. A star marks what is adsorbed. Each fragment is alone in its cell on a clean face, where a film that grows is crowded and rough. Energies are electronic, with no zero-point energy unless they say so. The slab is Rh72, with its lowest 36 atoms held, in a cell of 1.07 nm² by 25 Å, with a dipole correction. Its k-mesh is 2×2 shifted for structures and 3×3 for energies, which are extrapolated from a Gaussian smearing of 0.2 eV. Each energy had a search for lower electronic states. rev-vdW-DF2's also tested for a magnet, and the other methods have spin only where it found one. Wavenumbers are with the slab held still, so by the reduced mass the stretch of a bond to one of its atoms is too low, by up to about half where that atom is much the lighter. Reactants and products are each at their lowest found, and apart, from runs that aren't among those timed here. Atoms count as bonded within 1.22 times the sum of their covalent radii plus 0.1 Å, and hollows of different stacking aren't told apart.", "search": "The learned potential PET-MAD began 18 scans and 40 guesses with the bonds half made, and refined the lowest, which it also tried at 24 other places. Another learned potential climbed from 32 copies of the lowest tops. DFT tried 3 of the lowest paths, and a lower one may exist. Moves between sites and conformers are taken to be faster than the step. One calculator jumped between all these structures, which is the likely cause of any warning on its trajectory's energy.", "known_errors": ["Against 15 barriers of small molecules on Ru, Rh, Ir and NiAl, derived from measurements (three are those of functionals that match molecular beams, one of them RPBE), the mean absolute error was 0.41 eV (46% of the mean size) in rev-vdW-DF2, 0.50 (55%) in r²SCAN+rVV10, 0.35 (39%) in optB88-vdW and 0.16 (18%) in RPBE. On average rev-vdW-DF2 put the 7 from the gas 0.56 eV (77%) too low, the 5 splittings on the surface 0.29 eV (31%) too low and the 3 recombinations 0.28 eV (22%) too high. In rev-vdW-DF2, 29 differences between them of over 0.2 eV (0.87 on average) were 58% off, and 86% had the right sign. So rev-vdW-DF2 missed our pass mark (0.2 eV and 25%, with differences under 50% off and 85% right in sign). RPBE met it. Trends between faces are barely tested. No measured case had a halogen, a precursor or a large ligand, or was on Mo or a silicide.", "A random 162 steps were searched again on PET-MAD alone, about three times as hard and from another seed. In rev-vdW-DF2 its top was over 0.1 eV lower (about 14% of a typical barrier) in 24, and that much higher in 11. Only 10 of the lower ones were converged saddles that lead to the products, and those were at most 0.5 eV lower.", "As a test of the program alone, VASP made r²SCAN+rVV10 single points on the same structures for 1099 steps of smaller fragments without spin. Its barriers differed from our DFT code's by a mean 0.004 eV (0.6% of their mean size), and by at most 0.03."], "outcome": "The top is a saddle that was converged on DFT's forces, with a negative curvature along its mode. DFT relaxations from its two sides gave the structures before and after it. Those could stop at 0.05 eV/Å, so either may be a shelf and no true minimum.", "top_above_the_reactants_eV": {"rev-vdW-DF2": 1.03, "r²SCAN+rVV10": 1.02, "optB88-vdW": 1.09, "RPBE": 1.32, "range": "0.30 eV, 27% of their mean size (0.07 eV without RPBE)"}, "reaction_energy_eV": {"rev-vdW-DF2": -0.42, "r²SCAN+rVV10": -0.56, "optB88-vdW": -0.39, "RPBE": -0.14, "range": "0.42 eV, 111% of their mean size (0.17 eV without RPBE)", "signs": "agree"}, "rates": {"about": "By transition-state theory, at kT/h over the highest in free energy of the top and the two sides, with no tunnelling, diffusion or count of equivalent paths. Where two fragments meet, a constant is per site, and is to be multiplied by both coverages. The adsorbate's atoms vibrate harmonically on a rigid slab, with imaginary modes and those under 50 cm⁻¹ raised to that, which understates the entropy of what is loosely bound.", "°C": [200, 300, 400], "forward": {"rev-vdW-DF2_zero_point_change_to_the_top_eV": -0.14, "rev-vdW-DF2_prefactor_over_the_top_at_300_°C_per_s": "1.8e+12", "log10_rate_constant_per_s": {"rev-vdW-DF2": [2.8, 4.5, 5.7], "r²SCAN+rVV10": [2.9, 4.6, 5.8], "optB88-vdW": [2.2, 4.0, 5.2], "RPBE": [-0.3, 1.9, 3.5], "range": [3.2, 2.7, 2.3], "range_without_RPBE": [0.7, 0.6, 0.6]}}, "backward": {"rev-vdW-DF2_zero_point_change_to_the_top_eV": -0.13, "rev-vdW-DF2_prefactor_over_the_top_at_300_°C_per_s": "2.8e+12", "log10_rate_constant_per_s": {"rev-vdW-DF2": [-1.6, 0.9, 2.6], "r²SCAN+rVV10": [-3.0, -0.2, 1.7], "optB88-vdW": [-1.9, 0.6, 2.4], "RPBE": [-1.7, 0.8, 2.5], "range": [1.4, 1.1, 0.9], "range_without_RPBE": [1.4, 1.1, 0.9]}}}, "in_rev-vdW-DF2": {"apart": {"(MeCp)*": "C to 1 Rh (×5)", "O*": "O to 2 Rh", "cyclo[C(CH2)CHCHCHCH]*": "C to 1 Rh (×5)", "OH*": "O to 2 Rh"}, "along_the_path": {"before": {"eV_against_the_top_on_the_structures_mesh": -0.85, "parting_C1–H2_Å": 1.09, "forming_H2–O14_Å": 2.29, "bonded": "C to 1 Rh (×5); O to 2 Rh"}, "top": {"eV_against_the_top_on_the_structures_mesh": 0.0, "parting_C1–H2_Å": 1.35, "forming_H2–O14_Å": 1.4, "bonded": "C to 1 Rh (×6); O to 2 Rh"}, "after": {"eV_against_the_top_on_the_structures_mesh": -1.35, "parting_C1–H2_Å": 2.54, "forming_H2–O14_Å": 0.98, "bonded": "C to 1 Rh (×6); O to 2 Rh"}}, "at_the_top": {"bonds_to_the_slab_Å": {"C1–Rh(s)": [2.39], "C5–Rh(s)": [2.18], "C6–Rh(s)": [2.12], "C8–Rh(s)": [2.2], "C10–Rh(s)": [2.2], "C12–Rh(s)": [2.12], "O14–Rh(s)": [1.96, 1.96]}, "own_bonds_Å": {"C1–H2": 1.35, "C1–C5": 1.46, "C5–C6": 1.48, "C6–C8": 1.44, "C8–C10": 1.46, "C5–C12": 1.48, "C10–C12": 1.44}, "bader_charge_e": -0.73, "bader_charges_e": {"C1": -0.18, "C5": -0.06, "C6": -0.09, "C8": -0.08, "C10": -0.08, "C12": -0.09, "O14": -0.84}, "work_function_eV": {"clean": 5.15, "with_it": 4.45}, "d_band_centre_of_the_bonded_atoms_when_clean_eV": -1.65, "largest_move_of_a_slab_atom_Å": 0.4, "wavenumbers_cm-1": "1545i 104 107 114 207 249 311 324 371 388 395 533 579 610 610 658 752 757 766 794 853 867 899 951 963 999 1031 1147 1208 1230 1296 1303 1345 1364 1367 1413 2951 3035 3080 3083 3107 3118", "structure_Å": "C1 0.00 0.00 1.88; H2 -0.67 -0.82 1.04; H3 0.47 -0.87 2.36; H4 -0.95 0.29 2.36; C5 0.92 1.12 1.74; C6 0.55 2.54 1.94; H7 -0.44 2.84 2.31; C8 1.75 3.31 2.09; H9 1.82 4.33 2.46; C10 2.89 2.38 2.09; H11 3.87 2.65 2.46; C12 2.38 1.04 1.94; H13 2.87 0.14 2.31; O14 -1.55 -1.90 1.13; Rh(s) 0.54 0.66 -0.36; Rh(s) 0.97 3.36 0.03; Rh(s) 3.09 1.62 0.03; Rh(s) -3.18 -1.70 0.07; Rh(s) -1.03 -3.46 0.07"}}, "run_times": ["a search for a fragment's poses with the learned potential PET-MAD (85 atoms): 475 s on 16 vCPUs (AMD EPYC).", "a search for a step's saddles with the learned potential PET-MAD (86 atoms): 1,446 s on 16 vCPUs (Intel Xeon).", "rev-vdW-DF2 search for a saddle and its ends in our DFT code, with the learned potential PET-MAD choosing the steps, 2 runs (86 atoms): 886 to 1,136 s each on 16 vCPUs (AMD EPYC, Intel Xeon).", "rev-vdW-DF2 relaxation of a slab in our DFT code (72 atoms): 34 s on 16 vCPUs (AMD EPYC).", "rev-vdW-DF2 single point on a slab in our DFT code, with a search for lower electronic states, 3 runs (72 to 86 atoms): 25 to 365 s each on 16 vCPUs (AMD EPYC).", "r²SCAN+rVV10 single point on a slab in our DFT code, with a search for lower electronic states, 2 runs (72 to 86 atoms): 122 to 201 s each on 16 vCPUs (AMD EPYC).", "optB88-vdW single point on a slab in our DFT code, with a search for lower electronic states, 2 runs (72 to 86 atoms): 38 to 82 s each on 16 vCPUs (AMD EPYC).", "RPBE single point on a slab in our DFT code, with a search for lower electronic states, 2 runs (72 to 86 atoms): 29 to 106 s each on 16 vCPUs (AMD EPYC, Intel Xeon).", "searches for saddles and their ends with a learned potential, and not DFT (86 atoms): 21 s on one shared H100.", "rev-vdW-DF2 force constants of an adsorbate by finite differences in our DFT code, 3 runs (86 atoms): 564 to 1,573 s each on 16 vCPUs (AMD EPYC, Intel Xeon)."]}